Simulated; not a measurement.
{"series": "Co adatoms on Cu(111), with a solute in a quarter of its top layer", "what_changes": "the solute", "about": "These values are gathered from the members' own records, and the series may have further members that aren't given here. A pair of members is compared in the methods that have both. The methods disagree on it if two put it in opposite orders, each by more than any stated margin, and it's otherwise too close to tell if one is within that margin. Signs are counted likewise. A percentage is null where the mean size is within the margin. Agreement between methods doesn't show that they're right.", "quantities": [{"quantity": "barrier for hopping, in the easiest direction, in eV", "methods_and_checks": [{"for": ["none"], "about": "Plane-wave PAW in the DFT code. Sites and paths were searched on a learned potential that was corrected to each member's first method, and were converged in every semilocal one, while any hybrid's values are single points. A barrier for hopping is the highest saddle on the lowest route that was found from the adatom's lowest site to a copy of it, less that site's energy. On flat faces, mostly of metals, r²SCAN+rVV10's barriers have a median error of 26% against 87 measurements, which misses our mark of 20%."}, {"for": ["Mg", "Al", "Si", "Ti", "Cr", "Mn", "Co", "Ni", "Zn", "Ga", "Ge", "Zr", "Mo", "Ru", "Pd", "Ag", "In", "Sn", "Sb", "Ir", "Pt", "Au", "Pb", "Bi"], "about": "Plane-wave PAW in the DFT code. Sites and paths were searched on a learned potential that was corrected to each member's first method, and were converged in every semilocal one, while any hybrid's values are single points. A barrier for hopping is the highest saddle on the lowest route that was found from the adatom's lowest site to a copy of it, less that site's energy. On flat faces, mostly of metals, r²SCAN+rVV10's barriers have a median error of 26% against 87 measurements, which misses our mark of 20%. No strained, capped, alloyed or partly covered metal was among them."}], "members": [{"member": "none", "r²SCAN+rVV10": 0.037, "PBEsol": 0.05, "RPBE": 0.042}, {"member": "Mg", "note": "Its own record lists a doubt.", "r²SCAN+rVV10": 0.703, "PBEsol": 0.829, "RPBE": 0.619}, {"member": "Al", "r²SCAN+rVV10": 0.272, "PBEsol": 0.11, "RPBE": 0.073}, {"member": "Si", "r²SCAN+rVV10": 0.29, "PBEsol": 0.668, "RPBE": 0.54}, {"member": "Ti", "note": "Its own record lists a doubt, and the adatom is only metastable on the surface. A rearranged structure has an adsorption energy of -4.20 eV in r²SCAN+rVV10.", "r²SCAN+rVV10": 0.187, "PBEsol": 0.577, "RPBE": 0.431}, {"member": "Cr", "note": "Its own record lists a doubt.", "PBEsol": 0.211, "r²SCAN+rVV10": 0.417, "RPBE": 0.164}, {"member": "Mn", "note": "Its own record lists a doubt.", "PBEsol": 0.201, "r²SCAN+rVV10": 0.38, "RPBE": 0.057}, {"member": "Co", "note": "Its own record lists a doubt.", "PBEsol": 0.811, "r²SCAN+rVV10": 0.158, "RPBE": 0.561}, {"member": "Ni", "r²SCAN+rVV10": 0.312, "PBEsol": 0.412, "RPBE": 0.331}, {"member": "Zn", "r²SCAN+rVV10": 0.225, "PBEsol": 0.186, "RPBE": 0.208}, {"member": "Ga", "r²SCAN+rVV10": 0.2, "PBEsol": 0.055}, {"member": "Ge", "r²SCAN+rVV10": 0.063, "PBEsol": 0.184, "RPBE": 0.09}, {"member": "Zr", "note": "Its own record lists a doubt, and the adatom is only metastable on the surface. A rearranged structure has an adsorption energy of -4.20 eV in r²SCAN+rVV10.", "r²SCAN+rVV10": 0.547, "PBEsol": 0.375, "RPBE": 0.347}, {"member": "Mo", "note": "Its own record lists a doubt.", "PBEsol": 0.441, "r²SCAN+rVV10": 0.069, "RPBE": 0.477}, {"member": "Ru", "note": "Its own record lists a doubt.", "PBEsol": 0.638, "r²SCAN+rVV10": 0.323, "RPBE": 0.652}, {"member": "Pd", "r²SCAN+rVV10": 0.146, "PBEsol": 0.151, "RPBE": 0.099}, {"member": "Ag", "r²SCAN+rVV10": 0.46, "PBEsol": 0.523, "RPBE": 0.433}, {"member": "In", "note": "Its own record lists a doubt.", "r²SCAN+rVV10": 0.551, "PBEsol": 0.576, "RPBE": 0.491}, {"member": "Sn", "r²SCAN+rVV10": 0.477, "PBEsol": 0.458, "RPBE": 0.407}, {"member": "Sb", "note": "Its own record lists a doubt.", "r²SCAN+rVV10": 0.319, "PBEsol": 0.306, "RPBE": 0.27}, {"member": "Ir", "r²SCAN+rVV10": 0.497, "PBEsol": 0.692, "RPBE": 0.648}, {"member": "Pt", "r²SCAN+rVV10": 0.18, "PBEsol": 0.241, "RPBE": 0.244}, {"member": "Au", "r²SCAN+rVV10": 0.294, "PBEsol": 0.318, "RPBE": 0.244}, {"member": "Pb", "r²SCAN+rVV10": 0.59, "PBEsol": 0.627, "RPBE": 0.563}, {"member": "Bi", "r²SCAN+rVV10": 0.486, "PBEsol": 0.516, "RPBE": 0.456}], "agreement": {"margin": 0.02, "all methods": {"on_each_member's_sign": {"agree": 25, "disagree": 0}, "on_each_pair's_order": {"agree": 179, "disagree": 93, "too_close_to_tell": 28}}, "PBEsol against r²SCAN+rVV10": {"on_each_member's_sign": {"agree": 25, "disagree": 0}, "on_each_pair's_order": {"agree": 191, "disagree": 82, "too_close_to_tell": 27}, "mean_difference": 0.0789, "mean_absolute_difference_as_percent_of_the_mean_size": 47.0, "mean_absolute_difference_in_changes_between_members_as_percent_of_their_mean_size": 109.8}, "RPBE against r²SCAN+rVV10": {"on_each_member's_sign": {"agree": 24, "disagree": 0}, "on_each_pair's_order": {"agree": 173, "disagree": 79, "too_close_to_tell": 24}, "mean_difference": 0.0193, "mean_absolute_difference_as_percent_of_the_mean_size": 41.8, "mean_absolute_difference_in_changes_between_members_as_percent_of_their_mean_size": 101.0}}}, {"quantity": "adsorption energy, in eV", "methods_and_checks": ["Plane-wave PAW in the DFT code. Sites and paths were searched on a learned potential that was corrected to each member's first method, and were converged in every semilocal one, while any hybrid's values are single points. An adsorption energy is from the clean slab and the free atom, and is negative where the atom binds. Against 26 measured adsorption energies of metal atoms, nearly all on metals, r²SCAN+rVV10's median error is 26% (0.53 eV; always guessing the measured median gives 15%), and it binds too strongly in 21. That misses our mark of 10%."], "members": [{"member": "none", "r²SCAN+rVV10": -3.142, "PBEsol": -3.315, "RPBE": -2.401}, {"member": "Mg", "note": "Its own record lists a doubt.", "r²SCAN+rVV10": -3.374, "PBEsol": -3.756, "RPBE": -2.721}, {"member": "Al", "r²SCAN+rVV10": -3.231, "PBEsol": -3.506, "RPBE": -2.49}, {"member": "Si", "r²SCAN+rVV10": -3.148, "PBEsol": -3.754, "RPBE": -2.697}, {"member": "Ti", "note": "Its own record lists a doubt, and the adatom is only metastable on the surface. A rearranged structure has an adsorption energy of -4.20 eV in r²SCAN+rVV10.", "r²SCAN+rVV10": -3.373, "PBEsol": -4.243, "RPBE": -3.041}, {"member": "Cr", "note": "Its own record lists a doubt.", "PBEsol": -3.726, "r²SCAN+rVV10": -3.346, "RPBE": -2.555}, {"member": "Mn", "note": "Its own record lists a doubt.", "PBEsol": -3.758, "r²SCAN+rVV10": -3.33, "RPBE": -2.577}, {"member": "Co", "note": "Its own record lists a doubt.", "PBEsol": -4.148, "r²SCAN+rVV10": -3.4, "RPBE": -2.997}, {"member": "Ni", "r²SCAN+rVV10": -3.365, "PBEsol": -3.641, "RPBE": -2.625}, {"member": "Zn", "r²SCAN+rVV10": -3.1, "PBEsol": -3.379, "RPBE": -2.38}, {"member": "Ga", "r²SCAN+rVV10": -3.05, "PBEsol": -3.293, "RPBE": -2.331}, {"member": "Ge", "r²SCAN+rVV10": -2.845, "PBEsol": -3.245, "RPBE": -2.241}, {"member": "Zr", "note": "Its own record lists a doubt, and the adatom is only metastable on the surface. A rearranged structure has an adsorption energy of -4.20 eV in r²SCAN+rVV10.", "r²SCAN+rVV10": -3.622, "PBEsol": -4.237, "RPBE": -2.989}, {"member": "Mo", "note": "Its own record lists a doubt.", "PBEsol": -4.31, "r²SCAN+rVV10": -3.447, "RPBE": -3.09}, {"member": "Ru", "note": "Its own record lists a doubt.", "PBEsol": -4.082, "r²SCAN+rVV10": -3.521, "RPBE": -3.049}, {"member": "Pd", "r²SCAN+rVV10": -3.106, "PBEsol": -3.305, "RPBE": -2.335}, {"member": "Ag", "r²SCAN+rVV10": -3.316, "PBEsol": -3.48, "RPBE": -2.54}, {"member": "In", "note": "Its own record lists a doubt.", "r²SCAN+rVV10": -3.417, "PBEsol": -3.748, "RPBE": -2.651}, {"member": "Sn", "r²SCAN+rVV10": -3.27, "PBEsol": -3.56, "RPBE": -2.502}, {"member": "Sb", "note": "Its own record lists a doubt.", "r²SCAN+rVV10": -2.906, "PBEsol": -3.222, "RPBE": -2.188}, {"member": "Ta", "note": "Its own record lists a doubt, and the adatom is only metastable on the surface.", "r²SCAN+rVV10": -3.524, "PBEsol": -4.431, "RPBE": -3.291}, {"member": "W", "note": "Its own record lists a doubt, and the adatom is only metastable on the surface. A rearranged structure has an adsorption energy of -5.28 eV in PBEsol.", "PBEsol": -4.523, "r²SCAN+rVV10": -3.693, "RPBE": -3.335}, {"member": "Ir", "r²SCAN+rVV10": -3.525, "PBEsol": -3.919, "RPBE": -2.916}, {"member": "Pt", "r²SCAN+rVV10": -3.176, "PBEsol": -3.416, "RPBE": -2.459}, {"member": "Au", "r²SCAN+rVV10": -3.131, "PBEsol": -3.292, "RPBE": -2.343}, {"member": "Pb", "r²SCAN+rVV10": -3.293, "PBEsol": -3.701, "RPBE": -2.592}, {"member": "Bi", "r²SCAN+rVV10": -3.08, "PBEsol": -3.466, "RPBE": -2.395}], "agreement": {"margin": 0.02, "all methods": {"on_each_member's_sign": {"agree": 27, "disagree": 0}, "on_each_pair's_order": {"agree": 289, "disagree": 36, "too_close_to_tell": 26}}, "PBEsol against r²SCAN+rVV10": {"on_each_member's_sign": {"agree": 27, "disagree": 0}, "on_each_pair's_order": {"agree": 295, "disagree": 29, "too_close_to_tell": 27}, "mean_difference": -0.434, "mean_absolute_difference_as_percent_of_the_mean_size": 13.2, "mean_absolute_difference_in_changes_between_members_as_percent_of_their_mean_size": 108.1}, "RPBE against r²SCAN+rVV10": {"on_each_member's_sign": {"agree": 27, "disagree": 0}, "on_each_pair's_order": {"agree": 301, "disagree": 26, "too_close_to_tell": 24}, "mean_difference": 0.63, "mean_absolute_difference_as_percent_of_the_mean_size": 19.2, "mean_absolute_difference_in_changes_between_members_as_percent_of_their_mean_size": 75.1}}}, {"quantity": "barrier for exchange with a surface atom, in eV", "methods_and_checks": ["Plane-wave PAW in the DFT code. Sites and paths were searched on a learned potential that was corrected to each member's first method, and were converged in every semilocal one, while any hybrid's values are single points. In an exchange the adatom takes a surface atom's place, and that atom becomes the adatom. On flat faces, mostly of metals, r²SCAN+rVV10's barriers have a median error of 26% against 87 measurements, which misses our mark of 20%. No strained, capped, alloyed or partly covered metal was among them."], "members": [{"member": "Mg", "note": "Its own record lists a doubt.", "r²SCAN+rVV10": 0.943, "PBEsol": 0.873, "RPBE": 0.611}, {"member": "Si", "PBEsol": 0.969, "RPBE": 0.733}, {"member": "Ti", "note": "Its own record lists a doubt, and the adatom is only metastable on the surface. A rearranged structure has an adsorption energy of -4.20 eV in r²SCAN+rVV10.", "r²SCAN+rVV10": 0.656, "PBEsol": 0.878, "RPBE": 0.67}, {"member": "Cr", "note": "Its own record lists a doubt.", "r²SCAN+rVV10": 0.825}, {"member": "Mn", "note": "Its own record lists a doubt.", "r²SCAN+rVV10": 0.954}, {"member": "Co", "note": "Its own record lists a doubt.", "PBEsol": 1.379, "r²SCAN+rVV10": 1.488, "RPBE": 1.15}, {"member": "Ge", "PBEsol": 0.479, "RPBE": 0.346}, {"member": "Zr", "note": "Its own record lists a doubt, and the adatom is only metastable on the surface. A rearranged structure has an adsorption energy of -4.20 eV in r²SCAN+rVV10.", "r²SCAN+rVV10": 0.698, "PBEsol": 0.693, "RPBE": 0.486}, {"member": "Mo", "note": "Its own record lists a doubt.", "PBEsol": 0.676, "r²SCAN+rVV10": 0.534, "RPBE": 0.638}, {"member": "In", "note": "Its own record lists a doubt.", "r²SCAN+rVV10": 0.946, "PBEsol": 0.86, "RPBE": 0.691}, {"member": "Sb", "note": "Its own record lists a doubt.", "r²SCAN+rVV10": 0.777, "PBEsol": 0.648, "RPBE": 0.468}, {"member": "Pb", "r²SCAN+rVV10": 1.05, "PBEsol": 1.091, "RPBE": 0.864}, {"member": "Bi", "r²SCAN+rVV10": 0.776, "PBEsol": 0.792, "RPBE": 0.616}], "agreement": {"margin": 0.02, "all methods": {"on_each_member's_sign": {"agree": 11, "disagree": 0}, "on_each_pair's_order": {"agree": 42, "disagree": 9, "too_close_to_tell": 4}}, "PBEsol against r²SCAN+rVV10": {"on_each_member's_sign": {"agree": 9, "disagree": 0}, "on_each_pair's_order": {"agree": 26, "disagree": 5, "too_close_to_tell": 5}, "mean_difference": 0.00244, "mean_absolute_difference_as_percent_of_the_mean_size": 10.4, "mean_absolute_difference_in_changes_between_members_as_percent_of_their_mean_size": 44.1}, "RPBE against r²SCAN+rVV10": {"on_each_member's_sign": {"agree": 9, "disagree": 0}, "on_each_pair's_order": {"agree": 24, "disagree": 8, "too_close_to_tell": 4}, "mean_difference": -0.186, "mean_absolute_difference_as_percent_of_the_mean_size": 24.3, "mean_absolute_difference_in_changes_between_members_as_percent_of_their_mean_size": 56.1}}}]}